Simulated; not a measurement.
{"material": "amorphous SiO₂/largely crystalline HfO₂ with an oxide layer of 50% La and 50% Zr, at 3.6×10¹⁴ cations/cm²", "family": "thinner and thicker dipole layers between amorphous silica and largely crystalline hafnia", "design": {"dopant": "La", "codopant": "Zr", "share": 50, "cations": 4}, "added_cations_1e14_per_cm2": {"La": 1.81, "Zr": 1.81}, "method": "Learned potentials made this structure. NEP89 quenched the two films, and PET-MAD relaxed them, and then, with every mass set to 25 u, melted the middle of the stack at 5000 K, held it at 3200 K for 4.5 ps, cooled it to 1400 K in 9 ps and then to 100 K, and relaxed it. r²SCAN at 500 eV (PAW, Γ point, dipole correction) then relaxed it for up to 12 steps, towards 0.12 eV/Å. Atoms tagged 0 stayed where the potentials put them, and those tagged 2 moved as one body. The undoped stacks' and crystalline oxides' values were calculated beforehand in the DFT code, with the same PAW files. A threshold shift is the vacuum step of a blank, which is the same stack with a layer of HfO₂, less this stack's. The blank's layer has as many cations as this one. What HSE06 adds to the blank is taken from a blank with eight. No cell was tested for whether bonds still join the silica to the hafnia.", "check_against_measurements": "At this dose the method failed its check. With La, Al and Y, mean shifts from the blank were 0.165 V off, where predicting no shift gives 0.166, though the three came out in the measured order. From the stack with no layer, which wasn't the check's zero, they were 0.05 V off. The measured values were interpolated or scaled from other doses, and the other elements and quantities are unchecked at this one. Measured with La alone, in other stacks: −55 mV for each 10¹⁴/cm² (Suarez-Segovia et al., IEEE Electron Device Letters), and −0.35 V from a cap of unknown dose (Sato et al., VLSI Symposium 2008). No measured shift was compared for Zr.", "limits": "There is no silicon channel, gate metal or fixed charge, and the layer was put at the interface by hand. The potentials have no explicit long-range electrostatics. PET-MAD's energies favour large dipoles more than r²SCAN's do, so it probably exaggerates differences between layers. The slab's free faces can set its gap. The melt's height is fixed by an assumed volume for each oxide, which the added thickness mostly repeats.", "note": "This is one small glass. Its step scatters from glass to glass by 0.6 to 1.2 V, depending on the layer, so only the mean of many is a prediction. A state's shares are as the DFT code divides it among the atoms, and another division would give other shares.", "zero_of_the_shifts": "The blank only adds HfO₂ to HfO₂, which should shift nothing, yet its vacuum step lies 0.21 ± 0.05 V from that of the stack with no layer, for an unknown cause. So the zero of these shifts is unsure by about that much, and those from the blank were mostly more negative than the measured ones.", "threshold_shift_of_all_cells_V": {"mean": -0.257, "standard_error": 0.071, "cells": 127, "mean_from_the_stack_with_no_layer": -0.046}, "r2SCAN": {"vacuum_step_hafnia_less_silica_eV": -2.412, "slab_gap_eV": 3.51, "highest_filled_state_shares": {"O": 0.94, "Si": 0.03, "Hf": 0.0, "La": 0.03, "Zr": 0.0}, "lowest_empty_state_shares": {"O": 0.37, "Si": 0.01, "Hf": 0.25, "La": 0.0, "Zr": 0.37}, "threshold_shift_V": -0.063, "largest_force_left_eV_per_angstrom": 0.088, "dopants": {"La": {"effective_coordination_number": 5.07, "oxygen_bond_angstrom": 2.374, "share_of_its_oxygens_on_Si": 0.55, "share_of_its_oxygens_on_Hf": 0.73}, "Zr": {"effective_coordination_number": 4.94, "oxygen_bond_angstrom": 2.061, "share_of_its_oxygens_on_Si": 0.27, "share_of_its_oxygens_on_Hf": 0.91}}, "Si_O_Si_bridges": 42, "oxygens_on_one_Si": 12, "O_O_bonds": 0}, "structure_from_the_learned_potentials": {"cell_angstrom": [10.5, 10.5, 28.0], "elements": "O O O O O O Si Si Si O O O Si O Si Si Si Si O O O O O Si O O O Si O O Si O O O Si O O O Si O O Si O O O O O Si Si O Si O O O O O Si O O Si O Si O Si Si Si O O Si O O O O Hf Hf O Hf Hf O O Hf O O O Hf O O O O O O O Hf O Hf O O O O O Hf Hf O O O Hf Hf Hf O Hf O Hf O O O Hf O Hf O O O O O Hf O O O O O Hf O O Hf O Hf O O O Hf O O Hf Hf O La La O Zr O Zr O O O O O", "tags": "11001100000011010001100001110101101101101100000100001011100001010101011112222112122221212122212121222122211211112112121221211112221211111111221211111111111", "positions_angstrom": [[2.946, 5.623, 16.359], [10.434, 8.113, 12.216], [2.245, 6.961, 6.046], [9.739, 0.756, 5.26], [2.423, 2.462, 11.499], [7.119, 10.082, 10.211], [4.377, 3.445, 6.828], [8.325, 4.834, 6.608], [2.793, 5.748, 6.975], [3.972, 4.904, 6.196], [1.731, 2.239, 8.898], [9.006, 8.667, 5.588], [4.241, 0.501, 15.393], [2.864, 0.138, 14.66], [6.05, 4.673, 8.836], [7.87, 0.292, 11.461], [5.438, 9.182, 6.664], [8.047, 7.608, 6.385], [8.058, 1.578, 7.031], [2.784, 4.555, 9.974], [0.213, 5.568, 12.507], [2.16, 9.079, 7.797], [0.265, 2.458, 6.836], [9.608, 6.411, 8.619], [4.755, 3.789, 8.388], [6.826, 3.934, 10.061], [3.351, 4.843, 13.558], [0.284, 9.562, 11.509], [3.973, 8.956, 5.989], [8.573, 4.275, 11.951], [6.451, 1.424, 6.908], [7.852, 1.877, 11.153], [6.502, 7.156, 16.806], [10.213, 9.863, 7.467], [9.902, 4.894, 11.265], [0.332, 3.806, 10.539], [1.187, 9.284, 5.39], [5.329, 5.891, 9.638], [6.15, 2.882, 14.369], [9.506, 5.06, 7.721], [9.451, 6.021, 10.176], [3.479, 6.327, 12.912], [5.422, 9.258, 8.307], [1.712, 4.614, 7.447], [3.032, 2.526, 6.714], [6.487, 8.022, 6.258], [5.645, 2.652, 6.196], [3.694, 5.882, 9.791], [9.346, 2.083, 6.17], [3.34, 6.514, 8.287], [2.411, 8.58, 6.261], [6.914, 4.845, 7.455], [7.237, 0.051, 12.928], [8.411, 7.38, 7.994], [0.672, 9.392, 9.946], [1.475, 10.196, 12.324], [1.848, 3.234, 10.254], [0.404, 7.352, 8.39], [8.251, 6.157, 5.671], [1.647, 2.975, 7.469], [6.047, 0.08, 6.105], [0.454, 6.988, 13.206], [5.942, 1.275, 8.441], [7.336, 3.34, 11.48], [10.173, 9.781, 5.846], [5.74, 10.435, 9.384], [8.738, 3.546, 5.687], [4.58, 0.109, 10.444], [0.667, 8.96, 8.411], [4.018, 0.48, 17.051], [9.412, 10.379, 11.517], [4.701, 7.101, 13.654], [10.476, 7.09, 14.769], [2.042, 4.493, 21.208], [9.04, 4.486, 21.214], [0.291, 0.351, 20.916], [0.296, 7.076, 22.309], [6.619, 7.101, 18.926], [5.734, 9.372, 19.011], [7.294, 5.602, 20.929], [5.589, 8.034, 15.132], [7.294, 0.353, 20.923], [5.545, 5.932, 22.74], [0.275, 3.073, 20.725], [3.792, 1.823, 22.309], [9.067, 5.294, 16.525], [2.041, 0.683, 22.726], [2.067, 2.52, 15.423], [5.539, 3.121, 22.693], [1.445, 9.277, 16.319], [2.051, 8.376, 22.672], [3.81, 8.325, 20.721], [0.287, 1.824, 22.308], [9.082, 4.314, 19.157], [3.801, 7.078, 22.308], [9.388, 8.889, 16.651], [9.046, 8.373, 22.686], [2.031, 1.762, 19.133], [2.047, 5.936, 22.732], [2.034, 3.123, 22.675], [5.546, 9.738, 21.204], [10.374, 5.326, 18.068], [9.042, 0.678, 22.734], [3.795, 0.353, 20.914], [5.551, 8.374, 22.684], [0.089, 2.244, 18.734], [7.946, 0.026, 14.812], [5.545, 4.487, 21.217], [9.023, 9.791, 19.144], [3.674, 5.359, 18.285], [2.137, 9.431, 19.012], [8.55, 7.239, 16.192], [5.537, 0.678, 22.732], [0.462, 3.57, 17.421], [4.682, 1.977, 14.659], [7.29, 1.824, 22.316], [7.354, 2.06, 15.024], [9.042, 9.737, 21.207], [5.378, 10.001, 14.827], [9.049, 5.931, 22.738], [3.8, 3.074, 20.728], [9.857, 0.523, 14.709], [3.798, 5.6, 20.924], [3.867, 9.032, 18.158], [3.826, 8.243, 16.26], [8.593, 1.888, 18.275], [3.464, 6.568, 11.299], [9.033, 3.121, 22.692], [7.288, 3.071, 20.731], [2.044, 9.742, 21.201], [7.159, 10.379, 16.668], [0.292, 5.599, 20.923], [7.347, 0.34, 18.495], [1.975, 4.926, 19.117], [0.194, 9.152, 18.119], [0.368, 0.64, 17.494], [5.666, 4.125, 15.296], [7.552, 8.297, 14.702], [1.079, 0.727, 15.584], [4.432, 7.169, 18.508], [0.29, 8.324, 20.723], [7.298, 7.078, 22.315], [3.478, 3.877, 15.311], [7.3, 8.322, 20.726], [3.455, 0.69, 12.218], [7.284, 3.656, 17.617], [8.485, 6.933, 18.392], [3.873, 1.989, 18.702], [5.744, 5.101, 18.988], [1.861, 7.443, 15.801], [5.904, 1.771, 18.72], [6.28, 3.232, 12.769], [2.11, 7.121, 13.556], [0.835, 7.117, 17.556], [4.02, 3.506, 17.442]]}, "structure_after_r2SCAN": {"cell_angstrom": [10.5, 10.5, 28.0], "elements": "O O O O O O Si Si Si O O O Si O Si Si Si Si O O O O O Si O O O Si O O Si O O O Si O O O Si O O Si O O O O O Si Si O Si O O O O O Si O O Si O Si O Si Si Si O O Si O O O O Hf Hf O Hf Hf O O Hf O O O Hf O O O O O O O Hf O Hf O O O O O Hf Hf O O O Hf Hf Hf O Hf O Hf O O O Hf O Hf O O O O O Hf O O O O O Hf O O Hf O Hf O O O Hf O O Hf Hf O La La O Zr O Zr O O O O O", "tags": "11001100000011010001100001110101101101101100000100001011100001010101011112222112122221212122212121222122211211112112121221211112221211111111221211111111111", "positions_angstrom": [[2.944, 5.987, 16.006], [10.329, 8.017, 11.904], [2.245, 6.961, 6.046], [9.739, 0.756, 5.26], [2.332, 2.483, 11.521], [7.109, 10.073, 10.184], [4.377, 3.445, 6.828], [8.325, 4.834, 6.608], [2.793, 5.748, 6.975], [3.972, 4.904, 6.196], [1.731, 2.239, 8.898], [9.006, 8.667, 5.588], [4.22, 0.798, 15.161], [2.847, 0.482, 14.424], [6.05, 4.673, 8.836], [7.864, 0.375, 11.364], [5.438, 9.182, 6.664], [8.047, 7.608, 6.385], [8.058, 1.578, 7.031], [2.815, 4.565, 10.019], [0.26, 5.539, 12.453], [2.16, 9.079, 7.797], [0.265, 2.458, 6.836], [9.608, 6.411, 8.619], [4.755, 3.789, 8.388], [6.926, 3.988, 9.983], [3.402, 5.063, 13.25], [0.21, 9.542, 11.449], [3.973, 8.956, 5.989], [8.623, 4.255, 11.938], [6.451, 1.424, 6.908], [7.942, 1.924, 10.936], [6.494, 7.411, 16.467], [10.213, 9.863, 7.467], [9.919, 4.886, 11.216], [0.326, 3.829, 10.436], [1.187, 9.284, 5.39], [5.325, 5.869, 9.664], [6.132, 3.094, 14.171], [9.506, 5.06, 7.721], [9.43, 6.024, 10.168], [3.449, 6.564, 12.693], [5.422, 9.258, 8.307], [1.712, 4.614, 7.447], [3.032, 2.526, 6.714], [6.487, 8.022, 6.258], [5.645, 2.652, 6.196], [3.692, 5.9, 9.754], [9.346, 2.083, 6.17], [3.34, 6.514, 8.287], [2.411, 8.58, 6.261], [6.914, 4.845, 7.455], [7.193, 0.321, 12.822], [8.411, 7.38, 7.994], [0.718, 9.5, 9.915], [1.315, 10.082, 12.447], [1.845, 3.256, 10.235], [0.404, 7.352, 8.39], [8.251, 6.157, 5.671], [1.647, 2.975, 7.469], [6.047, 0.08, 6.105], [0.404, 7.032, 12.999], [5.942, 1.275, 8.441], [7.411, 3.354, 11.368], [10.173, 9.781, 5.846], [5.752, 10.432, 9.351], [8.738, 3.546, 5.687], [4.562, 0.103, 10.368], [0.667, 8.96, 8.411], [3.986, 0.795, 16.798], [9.361, 10.364, 11.492], [4.614, 7.419, 13.421], [10.406, 7.322, 14.517], [2.007, 4.908, 20.791], [9.004, 4.901, 20.797], [0.255, 0.766, 20.499], [0.26, 7.491, 21.892], [6.64, 7.424, 18.544], [5.668, 9.819, 18.686], [7.258, 6.016, 20.512], [5.548, 8.346, 14.864], [7.258, 0.767, 20.506], [5.509, 6.347, 22.323], [0.239, 3.488, 20.308], [3.756, 2.238, 21.892], [8.992, 5.618, 16.177], [2.005, 1.098, 22.309], [1.995, 2.889, 15.07], [5.504, 3.536, 22.276], [1.306, 9.631, 15.859], [2.015, 8.791, 22.255], [3.774, 8.74, 20.304], [0.251, 2.239, 21.891], [9.062, 4.69, 18.756], [3.765, 7.493, 21.891], [9.268, 9.363, 16.156], [9.011, 8.788, 22.269], [1.973, 2.142, 18.78], [2.011, 6.351, 22.315], [1.998, 3.538, 22.258], [5.51, 10.153, 20.787], [10.355, 5.705, 17.687], [9.007, 1.093, 22.317], [3.759, 0.767, 20.497], [5.515, 8.789, 22.267], [0.047, 2.627, 18.318], [7.969, 0.261, 14.656], [5.51, 4.902, 20.8], [8.992, 10.216, 18.732], [3.674, 5.731, 17.904], [2.047, 9.802, 18.613], [8.554, 7.585, 15.81], [5.501, 1.093, 22.315], [0.471, 3.968, 17.045], [4.654, 2.284, 14.505], [7.254, 2.239, 21.899], [7.298, 2.313, 14.938], [9.006, 10.152, 20.79], [5.287, 10.282, 14.518], [9.013, 6.346, 22.321], [3.764, 3.488, 20.31], [9.771, 0.978, 14.341], [3.762, 6.015, 20.507], [3.835, 9.372, 17.905], [3.766, 8.611, 16.006], [8.561, 2.254, 17.787], [3.39, 6.803, 11.1], [8.997, 3.536, 22.275], [7.252, 3.486, 20.314], [2.008, 10.157, 20.784], [6.977, 10.558, 16.411], [0.256, 6.014, 20.506], [7.284, 0.763, 18.144], [1.946, 5.38, 18.715], [0.118, 9.56, 17.658], [0.349, 1.039, 17.074], [5.706, 4.431, 14.99], [7.488, 8.553, 14.36], [1.011, 1.1, 15.152], [4.479, 7.52, 18.185], [0.254, 8.738, 20.306], [7.262, 7.493, 21.898], [3.447, 4.156, 15.016], [7.264, 8.737, 20.309], [3.301, 0.596, 12.021], [7.266, 4.042, 17.104], [8.524, 7.368, 18.006], [3.832, 2.331, 18.355], [5.748, 5.441, 18.599], [1.857, 7.82, 15.46], [5.862, 2.183, 18.352], [6.282, 3.27, 12.565], [2.045, 7.278, 13.328], [0.738, 7.528, 17.161], [3.978, 3.862, 17.108]]}, "run_times": ["melt and quench of 2 cells with the learned potential PET-MAD, 64 runs (155 atoms): 3,767 to 5,596 s each on 4 vCPUs (AMD EPYC, Intel Xeon).", "r²SCAN relaxation, 128 runs (155 atoms): 109 to 782 s each on 16 vCPUs (AMD EPYC, Intel Xeon).", "HSE06 single point, 3 runs (155 atoms): 532 to 714 s each on 16 vCPUs (AMD EPYC, Intel Xeon)."]}